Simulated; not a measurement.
{"formula": "YAlO2S", "space_group": "P4mm", "property": "spin–orbit splittings at the band edges", "method": {"name": "r²SCAN with spin–orbit coupling", "program": "dft", "known_error": "In our tests on 11 semiconductors with no atom heavier than tellurium, r²SCAN's split-off energies were typically 5% under the measured ones (in Carrier and Wei, arXiv:cond-mat/0403409), while its gaps are usually too narrow, and its spin splittings have had only one test against measurement (Sakano et al., arXiv:1205.3005)."}, "notes": ["The bands, and so the gap, were made self-consistent with spin–orbit coupling, with no atom moved.", "The remaining notes are on the crystal's structure and ground state.", "The gap in r²SCAN is typically 20 to 30% too narrow, by our tests."], "structure": {"cell": {"a": 3.649, "c": 5.477}, "sites": [["Y", "1a", 0, 0, 0], ["Al", "1b", 0.5, 0.5, 0.3422], ["O", "2c", 0.5, 0, 0.2469], ["S", "1b", 0.5, 0.5, 0.7593]], "relaxed_in": "r²SCAN", "starting_structure": "a calculated one from the Open Quantum Materials Database"}, "values": {"r²SCAN_gap_without_the_coupling_eV": 4.03, "r²SCAN_gap_with_the_coupling_eV": 3.99, "valence_top_at": "Γ", "conduction_bottom_at": "Γ", "valence_spin_splitting_meV": 0, "valence_spin_splitting_coefficient_α_eV_Å": "under 0.05", "conduction_spin_splitting_meV": 0, "conduction_spin_splitting_coefficient_α_eV_Å": "under 0.05"}, "ground_state": {"method": "r²SCAN", "program": "dft", "energy_above_hull_meV_per_atom": 72, "magnetic_order": "none"}, "notes_on_the_results": {"notes": ["Without the coupling, neither edge is a threefold level that lies clear of the other bands, so no split-off energy is given.", "Spins at the valence edge: the band's two branches lie within 1 meV of each other. Near Γ they have no splitting that is linear in k, or one with a coefficient under 0.05 eV Å.", "Spins at the conduction edge: the band's two branches lie within 1 meV of each other. Near Γ they have no splitting that is linear in k, or one with a coefficient under 0.05 eV Å. The fit gives about 0.010, which is too small to be resolved here."]}, "run_times": {"this_property": ["r²SCAN+SOC single point with band energies (5 atoms, 150 k-points, with a search for the band edges over many further k-points): 5 s on 16 vCPUs (AMD EPYC)."]}}